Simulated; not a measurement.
{"formula": "TiTa3In2C2", "space_group": "P3m1", "property": "relaxed structure and formation energy", "method": {"name": "r²SCAN", "program": "dft", "known_error": "On alloys and other crystals with few anions or none in our tests, it missed measured formation enthalpies by 0.05 eV per atom and volumes by 1.5% on average. Its competing phases and elements may have used any of our builds. Put on one zero, their energies agreed within 0.13 meV per atom in nine of ten, but about one magnetic run in fifty ended in another state."}, "notes": ["A learned potential took the relaxation's first steps, and DFT finished it. No distortion of lower symmetry was looked for, except any that an order of spins or orbitals brings, so the crystal may be unstable against one.", "The values with spin–orbit coupling rest on a further run, with no atom moved. All the others leave it out.", "The hull is built from a list of measured and predicted phases of these elements, in the same method. Most of those were relaxed by a learned potential and then loosely by DFT, which in a few left the potential's cell as it was.", "In our tests the cohesive energies of 22 transition metals missed by 0.4 eV per atom on average, and a compound carries its elements' errors in proportion.", "The states at the Fermi level are averaged over about 0.1 eV.", "A label such as Ta1 counts that element's sites, in the structure's order.", "The formation energy is relative to ω-Ti (lower in r²SCAN than its usual form), bcc Ta, tetragonal In and graphite.", "Our list of phases has no other structure of this formula, so none was compared."], "structure": {"cell": {"a": 3.132, "c": 14.441}, "sites": [["Ti", "1a", 0, 0, 0], ["Ta", "1a", 0, 0, 0.3339], ["Ta", "1b", "1/3", "2/3", 0.5022], ["Ta", "1b", "1/3", "2/3", 0.8372], ["In", "1a", 0, 0, 0.6696], ["In", "1b", "1/3", "2/3", 0.1654], ["C", "1c", "2/3", "1/3", 0.4177], ["C", "1c", "2/3", "1/3", 0.9233]], "relaxed_in": "r²SCAN", "before_relaxation": {"source": "a guess, made by putting other elements into a structure that a learned potential had relaxed, and scaling its cell", "space_group": "P3m1", "cell": {"a": 3.218, "c": 13.949}, "sites": [["Ti", "1a", 0, 0, 0], ["Ta", "1a", 0, 0, 0.3213], ["Ta", "1b", "1/3", "2/3", 0.5022], ["Ta", "1b", "1/3", "2/3", 0.8254], ["In", "1a", 0, 0, 0.6636], ["In", "1b", "1/3", "2/3", 0.1587], ["C", "1c", "2/3", "1/3", 0.4116], ["C", "1c", "2/3", "1/3", 0.9154]]}}, "values": {"formation_energy_eV_per_atom": -0.569, "energy_above_hull_meV_per_atom": 27, "cohesive_energy_eV_per_atom": 6.64, "band_gap_eV": 0.0, "states_at_fermi_level_per_eV_per_atom": 0.37, "unenhanced_sommerfeld_coefficient_mJ_per_K2_per_mol_of_atoms": 0.87, "density_g_per_cm3": 11.43, "volume_Å3_per_atom": 15.33, "magnetic_order": "none", "formation_energy_with_spin_orbit_eV_per_atom": -0.573, "band_gap_with_spin_orbit_eV": 0.0, "states_at_fermi_level_with_spin_orbit_per_eV_per_atom": 0.38, "dimensions_of_bonding": 3, "is_polar": true, "nearest_neighbours_Å": {"Ti–C": 2.12, "Ta–C": 2.18, "Ti–In": 3.0, "Ta–In": 3.02}, "neighbours": {"Ti": "3 C at 2.12 Å, 3 Ta at 2.97 Å, 3 In at 3.00 Å and 6 Ti at 3.13 Å", "Ta1 and Ta2": "3 C at 2.18 Å, 9 Ta at 3.03 to 3.13 Å and 3 In at 3.02 to 3.03 Å", "Ta3": "3 C at 2.19 Å, 3 Ti at 2.97 Å, 3 In at 3.02 Å and 6 Ta at 3.13 Å", "In1": "6 Ta at 3.02 Å and 6 In at 3.13 Å [anticuboctahedron]", "In2": "3 Ti at 3.00 Å, 3 Ta at 3.03 Å and 6 In at 3.13 Å [anticuboctahedron]", "C1": "6 Ta at 2.18 Å [CTa₆ octahedron]", "C2": "3 Ti at 2.12 Å and 3 Ta at 2.19 Å [CTi₃Ta₃ octahedron, angles 87 to 95°]"}, "lowest_mixture_of_other_formulas": [{"formula": "Ta2C", "space_group": "P-3m1", "share_of_atoms": 0.469, "formation_energy_eV_per_atom": -0.698, "structure_is_from": "the Materials Project"}, {"formula": "Ti4Ta2In3C3", "space_group": "C2/c", "share_of_atoms": 0.375, "formation_energy_eV_per_atom": -0.715, "structure_is_from": "OQMD"}, {"formula": "In", "share_of_atoms": 0.156}], "energy_above_that_mixture_meV_per_atom": 27}, "notes_on_the_results": {"notes": ["Through its 3 C, Ti shares edges with 3 Ta, and corners with 6 Ti (Ti–C–Ti 95°) and 3 Ta. Through their 3 C, Ta1 and Ta2 each share edges with 3 Ta, and corners with 9 Ta (Ta–C–Ta 92 to 180°). Through its 3 C, Ta3 shares edges with 3 Ti, and corners with 3 Ti and 6 Ta (Ta–C–Ta 91°). That count leaves out In.", "No lower state came from starting with parallel or opposed spins."]}, "run_times": {"relaxation_and_ground_state": ["The learned potential PET-MAD, first guess at the structure, which DFT may not use (8 atoms): 15 s on 4 vCPUs (AMD EPYC).", "r²SCAN single point, 7 runs: from 11 s (8 atoms, 288 k-points, light settings) to 29 s (16 atoms, 144 k-points, spin-polarised, light settings) on 4 vCPUs (AMD EPYC), summing to 2.1 min.", "r²SCAN single point, 2 runs (16 atoms, 144 k-points, spin-polarised, light settings): 18 to 20 s each on 16 vCPUs (AMD EPYC).", "r²SCAN relaxation (8 atoms, 288 k-points, 4 steps): 15 s on 4 vCPUs (AMD EPYC).", "r²SCAN single point with band energies (8 atoms, 441 k-points, bands at 192 k-points): 12 s on 16 vCPUs (AMD EPYC).", "r²SCAN single point with density of states (8 atoms, 162 k-points, 1,296-point k-mesh for the density of states): 20 s on 4 vCPUs (AMD EPYC).", "r²SCAN+SOC single point with density of states (8 atoms, 162 k-points, 1,296-point k-mesh for the density of states): 18 s on 16 vCPUs (AMD EPYC).", "Together these used 30 vCPU-minutes."]}}